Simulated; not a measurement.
{"formula": "Sc4SiAsSe2", "space_group": "P2/m", "property": "electric field gradients and quadrupole couplings", "method": {"name": "r²SCAN", "program": "dft", "known_error": "In our tests on 74 crystals, 83 quadrupole couplings of various elements lay typically 10% from the measured ones, and within 25% four times in five, though small ones can be far off."}, "notes": ["The gradients are for atoms at rest. Vzz is the tensor's principal value of largest size. A coupling is the size of eQVzz/h, for the isotope's tabulated quadrupole moment Q (Stone, IAEA, INDC(NDS)-0833, 2021). A site's number counts its element's sites in the structure's order."], "caution": "Some of these results are doubtful; see the notes after them.", "values": {"sites": {"Sc1": {"Vzz_1e21_V_per_m2": -0.86, "asymmetry": 0.18, "isotope": "45Sc", "quadrupole_coupling_size_MHz": 4.58, "highest_NQR_line_MHz": 0.978}, "Sc2": {"Vzz_1e21_V_per_m2": 0.82, "asymmetry": 0.36, "isotope": "45Sc", "quadrupole_coupling_size_MHz": 4.36, "highest_NQR_line_MHz": 0.922}, "Si": {"Vzz_1e21_V_per_m2": 0.26, "asymmetry": 0.77}, "As": {"Vzz_1e21_V_per_m2": 0.25, "asymmetry": 0.64, "Vzz_axis": "at 46° to its shortest bond (to Sc)", "isotope": "75As", "quadrupole_coupling_size_MHz": 1.9, "highest_NQR_line_MHz": 1.01}, "Se1": {"Vzz_1e21_V_per_m2": -0.77, "asymmetry": 0.04}, "Se2": {"Vzz_1e21_V_per_m2": 0.93, "asymmetry": 0.24}}}, "structure": {"cell": {"a": 6.699, "b": 3.861, "c": 6.743, "beta": 109.27}, "sites": [["Sc", "2m", 0.2505, 0, 0.7654], ["Sc", "2n", 0.2418, 0.5, 0.2354], ["Si", "1a", 0, 0, 0], ["As", "1e", 0.5, 0.5, 0], ["Se", "1f", 0, 0.5, 0.5], ["Se", "1g", 0.5, 0, 0.5]], "relaxed_in": "r²SCAN", "starting_structure": "a calculated one from the Alexandria database"}, "ground_state": {"method": "r²SCAN", "program": "dft", "energy_above_hull_meV_per_atom": 8, "magnetic_order": "none"}, "notes_on_the_results": {"notes": ["At As, a coarser mesh of k-points changes the gradient by 15%.", "By Löwdin's projections, As's p orbital along the axis of Vzz holds 1.39 electrons, and the two across it 1.39 each on average. These counts move charge from anions to cations, so they compare only between sites with like neighbours, and to about 0.03 electron. In our tests an imbalance of under 0.2 electron followed the gradient poorly.", "At Sc1, Sc2, Si, Se1 and Se2, a coarser mesh of k-points may change the gradient by up to a quarter, or by 0.04 × 10²¹ V/m² where it is small."]}, "run_times": {"this_property": ["r²SCAN single point with electric field gradients, 2 runs (8 atoms): 18 s (1,152 k-points) and 22 s (2,448 k-points) on 16 vCPUs (AMD EPYC).", "r²SCAN single point (8 atoms, 560 k-points): 14 s on 16 vCPUs (AMD EPYC).", "Together these used 14 vCPU-minutes."]}}